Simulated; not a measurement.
{"formula": "Ba2CaB18", "space_group": "P4/mmm", "property": "relaxed structure and formation energy", "method": {"name": "r²SCAN", "program": "dft", "known_error": "On alloys and other crystals with few anions or none in our tests, it missed measured formation enthalpies by 0.05 eV per atom and volumes by 1.5% on average. Its competing phases and elements may have used any of our builds. Put on one zero, their energies agreed within 0.13 meV per atom in nine of ten, but about one magnetic run in fifty ended in another state."}, "notes": ["A learned potential took the relaxation's first steps, and DFT finished it. No distortion of lower symmetry was looked for, except any that an order of spins or orbitals brings, so the crystal may be unstable against one.", "The hull is built from a list of measured and predicted phases of these elements, in the same method. Most of those were relaxed by a learned potential and then loosely by DFT, which in a few left the potential's cell as it was.", "A label such as B1 counts that element's sites, in the structure's order.", "The formation energy is relative to bcc Ba, fcc Ca and α-rhombohedral B.", "Our list of phases has no other structure of this formula, so none was compared."], "caution": "Some of these results are doubtful; see the notes after them.", "structure": {"cell": {"a": 4.225, "c": 12.678}, "sites": [["Ba", "2g", 0, 0, 0.3312], ["Ca", "1a", 0, 0, 0], ["B", "2h", 0.5, 0.5, 0.0658], ["B", "2h", 0.5, 0.5, 0.262], ["B", "2h", 0.5, 0.5, 0.401], ["B", "4o", 0.2049, 0.5, 0.5], ["B", "8t", 0.204, 0.5, 0.1625]], "relaxed_in": "r²SCAN", "before_relaxation": {"source": "a guess, made by putting other elements into another crystal's structure, and relaxing or resizing it with learned potentials", "space_group": "P4/mmm", "cell": {"a": 4.223, "c": 12.679}, "sites": [["Ba", "2g", 0, 0, 0.3315], ["Ca", "1a", 0, 0, 0], ["B", "2h", 0.5, 0.5, 0.0654], ["B", "2h", 0.5, 0.5, 0.2615], ["B", "2h", 0.5, 0.5, 0.4007], ["B", "4o", 0.2046, 0.5, 0.5], ["B", "8t", 0.204, 0.5, 0.1617]]}}, "values": {"formation_energy_eV_per_atom": -0.49, "energy_above_hull_meV_per_atom": 5, "cohesive_energy_eV_per_atom": 6.09, "band_gap_eV": 0.0, "states_at_fermi_level_per_eV_per_atom": 0.012, "unenhanced_sommerfeld_coefficient_mJ_per_K2_per_mol_of_atoms": 0.03, "density_g_per_cm3": 3.74, "volume_Å3_per_atom": 10.78, "magnetic_order": "none", "dimensions_of_bonding": 3, "is_polar": false, "nearest_neighbours_Å": {"B–B": 1.67, "Ca–B": 3.07, "Ba–B": 3.11}, "neighbours": {"Ba": "24 B (4 at 3.11, 4 at 3.12 and 16 at 3.13 Å)", "Ca": "24 B (16 at 3.07 and 8 at 3.10 Å)", "B1": "5 B (1 at 1.67 and 4 at 1.75 Å) and 4 Ca at 3.10 Å", "B2, B3 and B4": "5 B at 1.73 to 1.78 Å and 4 Ba at 3.11 to 3.13 Å", "B5": "5 B at 1.72 to 1.78 Å, 2 Ca at 3.07 Å and 2 Ba at 3.13 Å"}, "lowest_mixture_of_other_formulas": [{"formula": "BaB6", "space_group": "Pm-3m", "share_of_atoms": 0.667, "formation_energy_eV_per_atom": -0.503, "structure_is_from": "the Materials Project"}, {"formula": "CaB6", "space_group": "Pm-3m", "share_of_atoms": 0.333, "formation_energy_eV_per_atom": -0.477, "structure_is_from": "the Materials Project"}], "energy_above_that_mixture_meV_per_atom": 5}, "notes_on_the_results": {"notes": ["The states at the Fermi level are averaged over about 0.1 eV. The mesh of k-points doesn't resolve so few, so they and the Sommerfeld coefficient are only rough.", "The relaxed crystal is itself among the listed phases, one built by analogy with a form of Ba₂SrB₁₈.", "No moments survive from a start with parallel spins.", "Any gap is under 0.05 eV, as the valence and conduction bands touch or nearly do.", "Its bands, in r²SCAN, touch or overlap only slightly, and that functional can close a real gap."]}, "run_times": {"relaxation_and_ground_state": ["The learned potential PET-MAD, first guess at the structure, which DFT may not use (21 atoms): 16 s on 4 vCPUs (AMD EPYC).", "r²SCAN single point, 3 runs (21 atoms): from 12 s (50 k-points, spin-polarised) to 21 s (144 k-points, spin-polarised, light settings) on 4 vCPUs (AMD EPYC), summing to 46 s.", "r²SCAN single point (21 atoms, 392 k-points): 9 s on 16 vCPUs (AMD EPYC).", "r²SCAN relaxation, 2 runs (21 atoms): 7 s (100 k-points, 5 steps) and 7 s (243 k-points, 3 steps) on 16 vCPUs (AMD EPYC).", "r²SCAN single point with band energies, 4 runs (21 atoms, 243 k-points): from 6 s (bands at 24 k-points) to 13 s (bands at 328 k-points) on 16 vCPUs (AMD EPYC), summing to 38 s.", "Together these used 20 vCPU-minutes."]}}